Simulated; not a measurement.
{"formula": "Cs5AuP2", "space_group": "P6_3/mmc", "property": "effective masses", "method": {"name": "r²SCAN+rVV10 without spin–orbit coupling or phonons, as the bare bands' conductivity masses, averaged over each edge's carriers at 300 K", "program": "The DFT code and BoltzTraP2 26.3.1"}, "notes": ["A carrier's mass is the harmonic mean over directions.", "The distance to the next band is the least at one k-point, among the states within 0.1 eV of the edge."], "caution": "Some of these results are doubtful; see the notes after them.", "values": {"electron_mass_mₑ": 0.42, "electron_masses_by_direction_mₑ": {"in the ab plane": 0.48, "along c": 0.34}, "electron_density_of_states_mass_mₑ": 0.41, "effective_density_of_conduction_states_at_300_K_per_cm3": 6.7e+18, "conduction_bottom_at": "Γ", "distance_to_the_next_conduction_band_eV": 0.39, "hole_mass_mₑ": 1.2, "hole_masses_by_direction_mₑ": {"in the ab plane": 1.7, "along c": 0.83}, "hole_density_of_states_mass_mₑ": 2.4, "effective_density_of_valence_states_at_300_K_per_cm3": 9.3e+19, "valence_top_at": "M", "distance_to_the_next_valence_band_eV": 0.06}, "structure": {"cell": {"a": 6.103, "c": 19.54}, "sites": [["Cs", "2c", "1/3", "2/3", 0.25], ["Cs", "4e", 0, 0, 0.1491], ["Cs", "4f", "1/3", "2/3", 0.0491], ["Au", "2d", "1/3", "2/3", 0.75], ["P", "4f", "1/3", "2/3", 0.6273]], "relaxed_in": "r²SCAN+rVV10", "starting_structure": "a calculated one, made by putting other elements into a structure from the Materials Project or the Crystallography Open Database and relaxing it with the learned potential PET-OMat"}, "ground_state": {"method": "r²SCAN+rVV10", "program": "dft", "energy_above_hull_meV_per_atom": 5, "magnetic_order": "none"}, "notes_on_the_results": {"notes": ["The gap of these bands, 0.33 eV, is well under HSE06's with spin–orbit coupling, 0.81, so their edges may be other states than the real ones, or have other shapes.", "The remaining notes are on the crystal's structure and ground state.", "The crystal lies 5 meV per atom above another structure of this formula, one from our own calculations in space group R-3m.", "In r²SCAN+rVV10, a gap as narrow as this crystal's is often half the real one, or less."], "on_the_method": {"known_error": "These bands' gap is far from HSE06's, which our tests don't cover, and a light band's mass can then be off by a factor of two or more."}}, "run_times": {"this_property": ["r²SCAN+rVV10 single point with band energies, 6 runs (16 atoms, 50 k-points): from 7 s (bands at 16 k-points) to 51 s (bands at 320 k-points) on 16 vCPUs, summing to 2.7 min.", "BoltzTraP2, band interpolation and Boltzmann transport (16 atoms, 6 bands, 210 irreducible k-points): 13 s on 4 vCPUs (Intel Xeon).", "Together these used 44 vCPU-minutes."]}}